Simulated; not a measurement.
{"fragment": "Al(N(CH3)2)Cl2", "formula": "AlC2H6NCl2", "face": "θ-CuAl₂(001)", "about": "Part of a network of reactions for the thermal atomic layer deposition of CuAl2 on itself. The slab was cut from the crystal at rev-vdW-DF2's lattice (a = 6.044, c = 4.870 Å), and is 7.1 Å thick, with its lowest 55% of atoms held and Al outermost. In rev-vdW-DF2 it had the lowest surface energy of 29 endings of 9 low-index faces that aren't polar, each in its smallest cell, at chemical potentials midway between those of the film's equilibria with its two neighbouring solids. In rev-vdW-DF2's tests of this slab with Cl, CO and an adatom, a finer k-mesh than the energies' moved an energy of adsorption by up to 0.07 eV (5.8%), a wider cell (where the site was the same) by 0.02 eV (1.8%), and more held layers by 0.10 eV (8.0%), where the percentages are of those energies' mean size. The film is taken to be this form of the crystal, though it may grow in another, or be amorphous.", "method": "Plane-wave PAW DFT. rev-vdW-DF2 made the structures and vibrations, from starts that learned potentials proposed, and r²SCAN+rVV10, optB88-vdW and RPBE are single points on those structures. optB88-vdW is close kin to rev-vdW-DF2, so their agreement shows little, and RPBE has no dispersion, so it binds large fragments too weakly. A star marks what is adsorbed. Each fragment is alone in its cell on a clean face, where a film that grows is crowded and rough. Energies are electronic, with no zero-point energy unless they say so. The slab is Al64Cu24, with its lowest 48 atoms held, in a cell of 1.46 nm² by 25 Å, with a dipole correction. Its k-mesh is 3×3 for structures and 3×3 for energies, which are extrapolated from a Gaussian smearing of 0.2 eV. Each energy had a search for lower electronic states. rev-vdW-DF2's also tested for a magnet, and the other methods have spin only where it found one. Free molecules and solids were relaxed in rev-vdW-DF2 too, in cells and meshes of their own, and each method has one cutoff for them and the slab. Atoms count as bonded within 1.22 times the sum of their covalent radii plus 0.1 Å, and hollows of different stacking aren't told apart. Wavenumbers are with the slab held still, so by the reduced mass the stretch of a bond to one of its atoms is too low, by up to about half where that atom is much the lighter.", "search": "The learned potential PET-MAD relaxed 112 starts, which were made by docking it at random sites. It then tried 96 changes to the lowest. Another learned potential relaxed 144 more starts. DFT relaxed 5 of the proposed structures.", "known_errors": ["Against 9 binding energies of H, O and small molecules on Ru, Rh and Ir, derived from measurements, the mean absolute error was 0.33 eV (29% of the mean size) in rev-vdW-DF2, 0.49 (43%) in r²SCAN+rVV10, 0.33 (29%) in optB88-vdW and 0.29 (25%) in RPBE. In rev-vdW-DF2, all of them were too strong. RPBE's error is mostly that of NH₃ and two alkanes, which it binds too weakly or not at all. In rev-vdW-DF2, 7 differences between them of over 0.2 eV (0.61 on average) were 25% off, and 100% had the right sign. So rev-vdW-DF2 missed our pass mark (0.2 eV and 25%, with differences under 50% off and 85% right in sign). Trends between faces are barely tested. No measured case had a halogen, a precursor or a large ligand, or was on Mo or a compound.", "In all 26 whole reactions that were checked against tabulated enthalpies (of metal halides, carbonyls and RuO₄), all four methods put the way from the gaseous precursor to the film too far uphill, by a mean 1.6 to 1.9 eV a molecule (47% to 57% of the mean size). Their spread doesn't show this error, and how it's shared among the steps is unknown.", "A random 75 early fragments were searched again, about three times as hard and from another seed. In rev-vdW-DF2 that found a state over 0.1 eV lower (3% of a mean formation energy) in 6 of them, by at most 0.8 eV. The larger ones among them had had about 50 to 65 starts on PET-MAD, where later ones have 112."], "first_starts_that_became_something_else_on_PET-MAD": {"Al(N(CH3)2)Cl* + Cl*": 10}, "adsorption_energy_eV": {"reaction": "Al(N(CH3)2)Cl2(g) → Al(N(CH3)2)Cl2*", "rev-vdW-DF2": -2.28, "r²SCAN+rVV10": -2.46, "optB88-vdW": -2.37, "RPBE": -1.18, "range": "1.28 eV, 62% of their mean size (0.18 eV without RPBE)", "signs": "agree"}, "formation_energy_eV": {"reaction": "Al(solid) + 2 CH4(g) + NH3(g) + 2 HCl(g) → Al(N(CH3)2)Cl2* + 3.5 H2(g)", "rev-vdW-DF2": -2.82, "r²SCAN+rVV10": -2.84, "optB88-vdW": -3.21, "RPBE": -1.16, "range": "2.05 eV, 82% of their mean size (0.39 eV without RPBE)", "signs": "agree"}, "desorption": {"about": "Whole, by detailed balance with an ideal gas, assuming that every collision sticks with no barrier, on 15 sites a nm². It may react sooner. The adsorbate's atoms vibrate harmonically on a rigid slab, with imaginary modes and those under 50 cm⁻¹ raised to that, which understates the entropy of what is loosely bound.", "°C": [200, 300, 400], "rev-vdW-DF2_zero_point_change_on_adsorbing_eV": 0.03, "free_energy_of_adsorption_at_10_Pa_eV": {"rev-vdW-DF2": [-0.86, -0.57, -0.29], "r²SCAN+rVV10": [-1.04, -0.75, -0.47], "optB88-vdW": [-0.94, -0.66, -0.38], "RPBE": [0.25, 0.53, 0.81]}, "log10_rate_constant_per_s": {"rev-vdW-DF2": [-5.3, -1.2, 1.6], "r²SCAN+rVV10": [-7.2, -2.8, 0.2], "optB88-vdW": [-6.2, -2.0, 0.9], "RPBE": [6.5, 8.5, 9.8], "range": [13.7, 11.3, 9.6], "range_without_RPBE": [1.9, 1.6, 1.4]}}, "in_rev-vdW-DF2": {"bonded": "Al to 2 Al; N to 1 Al; Cl to 1 Al", "bonds_to_the_slab_Å": {"Al1–Al(s)": [2.59, 2.91], "N6–Al(s)": [2.01], "Cl11–Al(s)": [2.48]}, "own_bonds_Å": {"Al1–N6": 1.96, "C2–N6": 1.49, "N6–C7": 1.49, "Al1–Cl11": 2.26, "Al1–Cl12": 2.14}, "bader_charge_e": "not given, as its basins were doubtful", "work_function_eV": {"clean": 4.06, "with_it": 4.2}, "largest_move_of_a_slab_atom_Å": 0.65, "wavenumbers_cm-1": "43 56 65 80 122 143 151 190 201 206 251 259 284 346 362 455 487 527 875 1010 1075 1085 1136 1203 1386 1413 1415 1431 1437 1449 2896 2911 2966 2968 2992 3023", "poses_and_their_eV_above_it_on_the_structures_mesh": [["Al to 2 Al; N to 1 Al; Cl to 1 Al", 0.0], ["Al to 3 Al; N to 1 Al; Cl to 1 Al", 0.02], ["Al to 1 Al; N to 1 Al; Cl to 1 Al", 0.08], ["Al to 3 Al; N to 1 Al; Cl to 1 Al", 0.11], ["Al to 4 Al and 1 Cu; N to 1 Al; Cl to 1 Al", 0.28]], "structure_Å": "Al1 0.00 0.00 2.32; C2 -2.41 1.51 3.06; H3 -2.94 2.48 3.00; H4 -2.24 1.27 4.12; H5 -3.05 0.73 2.61; N6 -1.12 1.61 2.33; C7 -0.36 2.76 2.89; H8 -0.91 3.70 2.71; H9 0.63 2.84 2.42; H10 -0.22 2.63 3.98; Cl11 -1.55 -1.63 2.58; Cl12 1.29 -0.01 4.02; Al(s) 0.89 -0.46 -0.07; Al(s) -1.28 1.69 0.33; Al(s) -2.07 -1.75 0.16"}, "run_times": ["a search for a fragment's poses with the learned potential PET-MAD (100 atoms): 466 s on 16 vCPUs (Intel Xeon).", "relaxations with a learned potential, and not DFT (100 atoms): 20 s on one shared H100.", "rev-vdW-DF2 relaxation of a slab, 6 runs (88 to 100 atoms): 45 to 613 s each on 16 vCPUs (AMD EPYC, Intel Xeon).", "rev-vdW-DF2 single point on a slab, with a search for lower electronic states, 4 runs (88 to 100 atoms): 29 to 586 s each on 16 vCPUs (AMD EPYC, Intel Xeon).", "r²SCAN+rVV10 single point on a slab, with a search for lower electronic states, 2 runs (88 to 100 atoms): 112 to 175 s each on 16 vCPUs (AMD EPYC).", "optB88-vdW single point on a slab, with a search for lower electronic states, 2 runs (88 to 100 atoms): 32 to 95 s each on 16 vCPUs (AMD EPYC, Intel Xeon).", "RPBE single point on a slab, with a search for lower electronic states, 2 runs (88 to 100 atoms): 34 to 41 s each on 16 vCPUs (AMD EPYC).", "rev-vdW-DF2 force constants of an adsorbate by finite differences in the DFT code, 2 runs (100 atoms): 1,430 to 2,547 s each on 16 vCPUs (AMD EPYC, Intel Xeon)."]}